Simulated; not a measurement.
{"formula": "Hf3NiRhPdAl3", "space_group": "P-6", "property": "electric field gradients and quadrupole couplings", "method": {"name": "r²SCAN", "program": "our DFT code", "known_error": "In our tests on 74 crystals, 83 quadrupole couplings of various elements lay typically 10% from the measured ones, and within 25% four times in five, though small ones can be far off."}, "notes": ["The gradients are for atoms at rest. Vzz is the tensor's principal value of largest size. A coupling is the size of eQVzz/h, for the isotope's tabulated quadrupole moment Q (Stone, IAEA, INDC(NDS)-0833, 2021).", "Spin–orbit coupling is left out, which can move the gradients at and beside Hf. In our tests it moved some heavy elements' by next to nothing, and Bi's in Bi₂Se₃ by over half.", "The gradient at Pd is what is left of large parts that cancel. In our repeats of gradients over 0.3 × 10²¹ V/m² that passed our other checks, our DFT code's and VASP's sizes differed by over a quarter at 3 of 36 sites of Pd and 12 of 55 of Pt.", "The gradient at Ni is less sure than the known error says. In our repeats of gradients over 0.3 × 10²¹ V/m² that passed our other checks, our DFT code's and VASP's sizes differed by over a quarter at 17 of 48 sites of Ni and 12 of 44 of Ir, against 4% of all others."], "caution": "Some of these results are doubtful; see the notes after them.", "values": {"sites": {"Hf": {"Vzz_1e21_V_per_m2": 10.7, "asymmetry": 0.12, "isotope": "177Hf", "quadrupole_coupling_size_MHz": 874, "highest_NQR_line_MHz": 187}, "Ni": {"Vzz_1e21_V_per_m2": 3.7, "asymmetry": 0.0, "isotope": "61Ni", "quadrupole_coupling_size_MHz": 14.5, "highest_NQR_line_MHz": 7.25}, "Rh": {"Vzz_1e21_V_per_m2": 17.9, "asymmetry": 0.0}, "Pd": {"Vzz_1e21_V_per_m2": 15.0, "asymmetry": 0.0, "isotope": "105Pd", "quadrupole_coupling_size_MHz": 240, "highest_NQR_line_MHz": 71.9}, "Al": {"Vzz_1e21_V_per_m2": 1.01, "asymmetry": 0.66, "Vzz_axis": "along c", "isotope": "27Al", "quadrupole_coupling_size_MHz": 3.56, "highest_NQR_line_MHz": 0.998}}}, "structure": {"cell": {"a": 7.143, "c": 3.364}, "sites": [["Hf", "3j", 0.0086, 0.4025, 0], ["Ni", "1a", 0, 0, 0], ["Rh", "1d", "1/3", "2/3", 0.5], ["Pd", "1f", "2/3", "1/3", 0.5], ["Al", "3k", 0.2496, 0.2467, 0.5]], "relaxed_in": "r²SCAN", "starting_structure": "a calculated one from the Open Quantum Materials Database"}, "ground_state": {"method": "r²SCAN", "program": "our DFT code", "energy_above_hull_meV_per_atom": 0, "magnetic_order": "none"}, "notes_on_the_results": {"notes": ["By Löwdin's projections, Al's p orbital along the axis of Vzz holds 0.79 electrons, and the two across it 0.88 each on average. These counts move charge from anions to cations, so they compare only between sites with like neighbours, and to about 0.03 electron. In our tests an imbalance of under 0.2 electron followed the gradient poorly.", "At Hf, Ni, Rh and Pd, a coarser mesh of k-points may change the gradient by up to a quarter, or by 0.04 × 10²¹ V/m² where it is small."]}, "run_times": {"this_property": ["Our DFT code, r²SCAN single point with electric field gradients, 2 runs (9 atoms): 21 s (1,539 k-points) and 43 s (3,456 k-points) on 16 vCPUs (AMD EPYC).", "Our DFT code, r²SCAN single point (9 atoms, 735 k-points): 45 s on 4 vCPUs (AMD EPYC).", "Together these used 20 vCPU-minutes."]}}